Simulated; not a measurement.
{"formula": "Cs2SnSb2", "space_group": "Ibam", "property": "spin–orbit splittings at the band edges", "method": {"name": "r²SCAN with spin–orbit coupling", "program": "dft", "known_error": "In our tests on 11 semiconductors with no atom heavier than tellurium, r²SCAN's split-off energies were typically 5% under the measured ones (in Carrier and Wei, arXiv:cond-mat/0403409), while its gaps are usually too narrow, and its spin splittings have had only one test against measurement (Sakano et al., arXiv:1205.3005)."}, "notes": ["The bands, and so the gap, were made self-consistent with spin–orbit coupling, with no atom moved.", "The crystal has an inversion, which with time reversal keeps every level twofold, so no band's spins are split.", "Coordinates of k are in the reciprocal axes of the conventional cell.", "The remaining notes are on the crystal's structure and ground state.", "Without spin–orbit coupling, a narrow gap in r²SCAN+rVV10 of a compound of Sb, Te, Hg or Tl can be too wide as well as too narrow."], "structure": {"cell": {"a": 8.05, "b": 15.502, "c": 7.447}, "sites": [["Cs", "8j", 0.1694, 0.358, 0], ["Sn", "4a", 0, 0, 0.25], ["Sb", "8j", 0.1768, 0.1037, 0]], "relaxed_in": "r²SCAN+rVV10", "starting_structure": "a calculated one, made by putting other elements into a structure from the Materials Project or the Crystallography Open Database and relaxing it with the learned potential PET-OMat"}, "values": {"r²SCAN_gap_without_the_coupling_eV": 0.86, "r²SCAN_gap_with_the_coupling_eV": 0.87, "valence_top_at": "zone-boundary point k = (0, 1, 0)", "conduction_bottom_at": "near k = (0.2, 0.01, 0.42)", "valence_spin_splitting_meV": 0, "valence_spin_splitting_coefficient_α_eV_Å": 0, "conduction_spin_splitting_meV": 0, "conduction_spin_splitting_coefficient_α_eV_Å": 0}, "ground_state": {"method": "r²SCAN+rVV10", "program": "dft", "energy_above_hull_meV_per_atom": 0, "magnetic_order": "none"}, "notes_on_the_results": {"notes": ["Without the coupling, neither edge is a threefold level that lies clear of the other bands, so no split-off energy is given."]}, "run_times": {"this_property": ["r²SCAN single point, 2 runs (10 atoms): 10 s (3×3×3 k-mesh) and 22 s (96 k-points) on 4 vCPUs (Intel Xeon).", "r²SCAN single point with band energies (10 atoms, 48 k-points, bands at 77 k-points): 15 s on 16 vCPUs (Intel Xeon).", "r²SCAN single point with band energies, 2 runs (10 atoms, 48 k-points): 23 s (bands at 23 k-points) and 42 s (bands at 39 k-points) on 4 vCPUs (Intel Xeon).", "r²SCAN+SOC single point with band energies (10 atoms, 32 k-points, with a search for the band edges over many further k-points): 2.1 min on 16 vCPUs (Intel Xeon).", "Together these used 44 vCPU-minutes."]}}